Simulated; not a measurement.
{"formula": "Ca2Au3Zn", "space_group": "Cm", "property": "Bader charges", "method": {"name": "r²SCAN, with Bader's analysis of the density", "program": "our DFT code", "known_error": "In our tests on over 100 crystals, our DFT code's and VASP's mean charges of an element differed by 0.01 e in the median, and by about 0.3 e at most, in perchlorates, where our DFT code's match a calculation with all the electrons."}, "notes": ["Sites are numbered by element in the order of the structure's list, and are given only where an element's atoms differ by 0.05 e or more.", "A Bader charge is not an oxidation state: in a salt it's usually smaller, and in an alloy it also counts how the atoms share the space.", "Our own script averages the atoms' charges, and gives any maximum of the density on a bond between two like atoms of a non-metal or metalloid to those atoms.", "Electrons between the atoms, as in an electride, count as an atom's unless the density has a maximum there.", "The values leave out spin–orbit coupling."], "values": {"mean_charges_e": {"Ca": 1.44, "Au": -0.99, "Zn": 0.09}, "charges_of_unlike_sites_e": {"Au1": -1.1, "Au2": -0.95, "Au3": -0.93}, "mean_basin_volumes_Å3": {"Ca": 13.9, "Au": 28.4, "Zn": 17.3}}, "structure": {"cell": {"a": 10.756, "b": 4.544, "c": 7.164, "beta": 131.94}, "sites": [["Ca", "2a", 0, 0, 0], ["Ca", "2a", 0.093, 0, 0.587], ["Au", "2a", 0.3681, 0, 0.16], ["Au", "2a", 0.4095, 0, 0.6237], ["Au", "2a", 0.7063, 0, 0.4038], ["Zn", "2a", 0.7169, 0, 0.0356]], "relaxed_in": "r²SCAN", "starting_structure": "a calculated one from the Open Quantum Materials Database"}, "ground_state": {"method": "r²SCAN", "program": "our DFT code", "energy_above_hull_meV_per_atom": 0, "magnetic_order": "none"}, "run_times": {"this_property": ["Our DFT code, r²SCAN single point with Bader charges (6 atoms, 756 k-points): 43 s on 4 vCPUs (AMD EPYC)."]}}